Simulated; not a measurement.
{"formula": "MnO", "space_group": "Fm-3m", "property": "the band gap in LAK, TASK, mTASK or HLE17, semilocal stand-ins for a hybrid", "method": {"name": "a meta-GGA made for gaps, starting from the crystal as relaxed in r²SCAN+U (U = 1.7 eV on Mn)", "program": "VASP 6.6.1", "settings": {"functional": "HLE17"}, "run_in": "HLE17", "in_general": "Each meta-GGA is self-consistent on the ground state's structure and magnetic order, without spin–orbit coupling. In our tests against measured gaps, mean errors for s–p semiconductors and wide-gap insulators were: TASK +0.1 and −0.5 eV, mTASK +0.4 and +0.5, LAK −0.2 and −2.4, HLE17 −0.3 and −1.7, and r²SCAN −0.6 and −2.5. All were low for oxides with empty d shells, and TASK averaged −0.7 in oxides and fluorides. VASP gives the levels, and our own scripts find the band edges. Any check in GPAW calls Libxc through a wrapper of our own for LAK and HLE17, and makes some of its PAW files afresh.", "caveats": ["HLE17's authors scaled its exchange and correlation empirically, partly to match semiconductors' measured band gaps, and this crystal may have been among those used."]}, "structure": {"cell": {"a": 4.442}, "sites": [["Mn", "4a", 0, 0, 0], ["O", "4b", 0.5, 0.5, 0.5]], "relaxed_in": "r²SCAN+U (U = 1.7 eV on Mn)", "starting_structure": "a measured one from the Crystallography Open Database"}, "values": {"band_gap_in_HLE17_in_eV": 2.66, "excess_of_the_least_direct_gap_over_the_band_gap_in_HLE17_in_eV": 0.59}, "notes_on_the_results": {"notes": ["Band gap in HLE17, by VASP, on the structure and in the magnetic order that r²SCAN+U gave: 2.66 eV, indirect. The least direct gap is 3.26 eV. That is in the zone of the magnetic cell, which is twice as large as the crystal's primitive cell and folds its bands.", "Band gap in r²SCAN+U itself, by our DFT code in the ground state: 2.09 eV, indirect.", "Moments within atomic spheres in HLE17: Mn 4.33 μB (r²SCAN+U has 4.25)."]}, "run_times": {"this_calculation": ["VASP, HLE17 ground state and band-edge search, including its r²SCAN start (4 atoms, 196 k-points, spin-polarised): 71 s on 16 vCPUs (AMD EPYC)."]}}